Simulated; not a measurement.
{"formula": "BaAu3As", "space_group": "I4mm", "property": "relaxed structure and formation energy", "method": {"name": "r²SCAN", "program": "dft", "known_error": "On compounds other than oxides and halides in our tests, it missed measured formation enthalpies by 0.06 eV per atom and volumes by 1.6% on average. Its competing phases and elements may have used any of our builds. Put on one zero, their energies agreed within 0.13 meV per atom in nine of ten, but about one magnetic run in fifty ended in another state."}, "notes": ["A learned potential took the relaxation's first steps, and DFT finished it. No distortion of lower symmetry was looked for, except any that an order of spins or orbitals brings, so the crystal may be unstable against one.", "The values with spin–orbit coupling rest on a further run, with no atom moved. All the others leave it out.", "The hull is built from a list of measured and predicted phases of these elements, in the same method. Most of those were relaxed by a learned potential and then loosely by DFT, which in a few left the potential's cell as it was.", "In our tests the cohesive energies of 22 transition metals missed by 0.4 eV per atom on average, and a compound carries its elements' errors in proportion.", "The states at the Fermi level are averaged over about 0.1 eV.", "A label such as Au1 counts that element's sites, in the structure's order.", "The formation energy is relative to bcc Ba, fcc Au and black As (not its usual form).", "Our list of phases has no other structure of this formula, so none was compared."], "values": {"formation_energy_eV_per_atom": -0.589, "energy_above_hull_meV_per_atom": 62, "cohesive_energy_eV_per_atom": 3.62, "band_gap_eV": 0.0, "states_at_fermi_level_per_eV_per_atom": 0.32, "unenhanced_sommerfeld_coefficient_mJ_per_K2_per_mol_of_atoms": 0.76, "density_g_per_cm3": 11.3, "volume_Å3_per_atom": 23.6, "magnetic_order": "none", "formation_energy_with_spin_orbit_eV_per_atom": -0.585, "band_gap_with_spin_orbit_eV": 0.0, "states_at_fermi_level_with_spin_orbit_per_eV_per_atom": 0.32, "dimensions_of_bonding": 3, "is_polar": true, "nearest_neighbours_Å": {"Au–As": 2.58, "Ba–Au": 3.5}, "neighbours": {"Ba": "12 Au (4 at 3.50, 4 at 3.53 and 4 at 3.60 Å) and 5 As (4 at 3.63 and 1 at 3.86 Å)", "Au1": "1 As at 2.58 Å, 4 Au at 2.83 Å and 4 Ba at 3.53 Å", "Au2": "2 As at 2.63 Å, 2 Au at 2.83 Å and 4 Ba (2 at 3.50 and 2 at 3.60 Å) [4 more Au at 3.34 Å]", "As": "5 Au (1 at 2.58 and 4 at 2.63 Å) and 5 Ba (4 at 3.63 and 1 at 3.86 Å)"}, "lowest_mixture_of_other_formulas": [{"formula": "BaAuAs", "space_group": "P6_3/mmc", "share_of_atoms": 0.6, "formation_energy_eV_per_atom": -1.085, "structure_is_from": "the Materials Project"}, {"formula": "Au", "share_of_atoms": 0.4}], "energy_above_that_mixture_meV_per_atom": 62}, "structure": {"cell": {"a": 4.72, "c": 10.591}, "sites": [["Ba", "2a", 0, 0, 0], ["Au", "2a", 0, 0, 0.3914], ["Au", "4b", 0, 0.5, 0.2437], ["As", "2a", 0, 0, 0.6352]], "relaxed_in": "r²SCAN", "before_relaxation": {"source": "a calculated one from the Alexandria database", "space_group": "I4mm", "cell": {"a": 4.766, "c": 10.737}, "sites": [["Ba", "2a", 0, 0, 0], ["Au", "2a", 0, 0, 0.3919], ["Au", "4b", 0, 0.5, 0.2438], ["As", "2a", 0, 0, 0.6347]]}}, "notes_on_the_results": {"notes": ["Through its 5 As, Ba shares edges with 4 Ba, and corners with 12 Ba (Ba–As–Ba 113 to 134°). That count leaves out Au.", "The relaxed crystal is itself among the listed phases, one from Alexandria.", "No lower state came from starting with parallel spins."]}, "run_times": {"relaxation_and_ground_state": ["The learned potential PET-MAD, first guess at the structure, which DFT may not use (5 atoms): 8 s on 4 vCPUs (AMD EPYC).", "r²SCAN single point, 5 runs (5 atoms): from 8 s (256 k-points, light settings) to 24 s (864 k-points) on 4 vCPUs (AMD EPYC), summing to 64 s.", "r²SCAN relaxation (5 atoms, 400 k-points, 5 steps): 18 s on 4 vCPUs (AMD EPYC).", "r²SCAN single point with band energies (5 atoms, 400 k-points, bands at 199 k-points): 29 s on 4 vCPUs (AMD EPYC).", "r²SCAN single point with density of states (5 atoms, 147 k-points, 1,176-point k-mesh for the density of states): 17 s on 4 vCPUs (AMD EPYC).", "r²SCAN+SOC single point with density of states (5 atoms, 147 k-points, 1,176-point k-mesh for the density of states): 16 s on 16 vCPUs (AMD EPYC).", "Together these used 13 vCPU-minutes."]}}